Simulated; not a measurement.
{"material": "amorphous Ca₀.₆Sc₀.₄O₁.₂ on GaN", "family": "amorphous insulators on GaN and silicon carbide", "design": {"channel": "GaN", "host": "Ca", "guest": "Sc", "share": 0.4, "nitrogen": 0}, "what": "one periodic stack of amorphous Ca₀.₆Sc₀.₄O₁.₂ and GaN(0001), with two interfaces", "formula": "Ca30Ga120Sc20H18N120O69", "method": "Quenched from the melt with the learned potential PET-MAD, and partly relaxed in r²SCAN with the channel's inner planes held. The barriers use this stack's line-up, HSE06 edges for the channel, and dielectric-dependent PBE0 edges for the vibrating glass. The channel is two mirrored halves, whose backs are capped with hydrogen and face each other across a gap.", "check_against_measurements": {"summary": "Barriers for holes were compared with 18 photoemission values from three groups, mostly of simple oxides on GaN. A change of insulator within one group's values was 0.63 eV off, against 1.03 eV for predicting no change, but among the metal oxides alone it was hardly better than predicting no change. Barriers for electrons failed the same check (1.6 eV off, no better than no change), and oxynitrides, the interface's own dipole and the other properties are unchecked.", "properties": {"barrier for holes": {"bar": "missed, with an error in a change of 0.63 eV, where 0.5 was allowed and predicting no change gives 1.03", "least_change_taken_as_resolved": "0.65 eV"}}, "failed": {"barrier for electrons": "an error in a change of 1.63 eV, against a bar of 0.50 and 1.60 for predicting no change"}}, "known_limit": "Against 12 measured cases on GaN and SiC, ten of this method's conduction edges were within about 0.8 eV, as often high as low. MgO's was about 3 eV too low, and that of an oxide of Al and Ti 1.5 eV too high. So a change in the barrier for electrons between insulators was no better than predicting none.", "caveats": ["By our own rule, a cell is partly crystallised if its cations' strongest Bragg peak is over half a perfect crystal's. Glassy ones have 0.15 to 0.4 of it, and some lie between.", "The hybrid's gaps of these glasses can miss those of real films by about 2 eV either way. Silica's is 9.9 eV against a measured 8.9 (Afanas'ev and Stesmans, 2000), and MgO's barriers on GaN are 2.3 eV for holes and 0.1 for electrons, against a measured 1.2 and 2.8 (Supardan and colleagues, 2019)."], "quench_ps": 13.8, "partly_crystallised": false, "strongest_bragg_peak_of_the_cations": 0.308, "barriers_ev": {"electrons": 1.356, "holes": 1.009}, "r2scan_gap_at_one_k_point_ev": 2.306, "largest_force_left_ev_angstrom": 0.039, "structure_from_learned_potential": {"lattice_angstrom": [[9.567, 5.524, 0.0], [-9.567, 5.524, 0.0], [0.0, 0.0, 49.16]], "sites_fractional": [["Ga", 0.9999, 0.4983, 0.5703], ["Ga", 0.1675, 0.8325, 0.5704], ["Ga", 0.0057, 0.0027, 0.5711], ["Ga", 0.1717, 0.3333, 0.5701], ["Ga", 0.3318, 0.666, 0.5702], ["Ga", 0.3357, 0.1663, 0.5717], ["Ga", 0.5026, 0.4965, 0.5703], ["Ga", 0.6649, 0.8315, 0.5723], ["Ga", 0.5018, 0.9996, 0.5698], ["Ga", 0.6691, 0.3347, 0.5685], ["Ga", 0.8327, 0.6648, 0.5735], ["Ga", 0.8374, 0.1653, 0.5704], ["N", 0.1662, 0.6656, 0.5576], ["N", 0.3345, 0.9996, 0.5577], ["N", 0.1702, 0.1672, 0.5573], ["N", 0.3371, 0.501, 0.5577], ["N", 0.5011, 0.8323, 0.5576], ["N", 0.4999, 0.331, 0.5572], ["N", 0.6685, 0.6664, 0.5587], ["N", 0.8336, 0.9966, 0.5589], ["N", 0.6709, 0.1663, 0.5573], ["N", 0.8361, 0.5033, 0.5576], ["N", 0.9988, 0.831, 0.5585], ["N", 0.0027, 0.3322, 0.5576], ["Ga", 0.1667, 0.6667, 0.5178], ["Ga", 0.3334, 0.0003, 0.518], ["Ga", 0.1672, 0.1666, 0.5179], ["Ga", 0.3339, 0.5002, 0.5179], ["Ga", 0.5006, 0.8331, 0.518], ["Ga", 0.4992, 0.3327, 0.5177], ["Ga", 0.6675, 0.6669, 0.5186], ["Ga", 0.8332, 0.9991, 0.5184], ["Ga", 0.6674, 0.1664, 0.5177], ["Ga", 0.8341, 0.5015, 0.518], ["Ga", 0.9992, 0.8325, 0.5186], ["Ga", 0.0003, 0.3332, 0.5179], ["N", 0.0, 0.5, 0.5049], ["N", 0.1667, 0.8333, 0.5049], ["N", 0.0, 0.0, 0.5049], ["N", 0.1667, 0.3333, 0.5049], ["N", 0.3333, 0.6667, 0.5049], ["N", 0.3333, 0.1667, 0.5049], ["N", 0.5, 0.5, 0.5049], ["N", 0.6667, 0.8333, 0.5049], ["N", 0.5, 0.0, 0.5049], ["N", 0.6667, 0.3333, 0.5049], ["N", 0.8333, 0.6667, 0.5049], ["N", 0.8333, 0.1667, 0.5049], ["Ga", 0.0, 0.5, 0.4651], ["Ga", 0.1667, 0.8333, 0.4651], ["Ga", 0.0, 0.0, 0.4651], ["Ga", 0.1667, 0.3333, 0.4651], ["Ga", 0.3333, 0.6667, 0.4651], ["Ga", 0.3333, 0.1667, 0.4651], ["Ga", 0.5, 0.5, 0.4651], ["Ga", 0.6667, 0.8333, 0.4651], ["Ga", 0.5, 0.0, 0.4651], ["Ga", 0.6667, 0.3333, 0.4651], ["Ga", 0.8333, 0.6667, 0.4651], ["Ga", 0.8333, 0.1667, 0.4651], ["N", 0.1667, 0.6667, 0.4521], ["N", 0.3333, 1.0, 0.4521], ["N", 0.1667, 0.1667, 0.4521], ["N", 0.3333, 0.5, 0.4521], ["N", 0.5, 0.8333, 0.4521], ["N", 0.5, 0.3333, 0.4521], ["N", 0.6667, 0.6667, 0.4521], ["N", 0.8333, 1.0, 0.4521], ["N", 0.6667, 0.1667, 0.4521], ["N", 0.8333, 0.5, 0.4521], ["N", 0.0, 0.8333, 0.4521], ["N", 1.0, 0.3333, 0.4521], ["Ga", 0.1667, 0.6667, 0.4122], ["Ga", 0.3333, 1.0, 0.4122], ["Ga", 0.1667, 0.1667, 0.4122], ["Ga", 0.3333, 0.5, 0.4122], ["Ga", 0.5, 0.8333, 0.4122], ["Ga", 0.5, 0.3333, 0.4122], ["Ga", 0.6667, 0.6667, 0.4122], ["Ga", 0.8333, 1.0, 0.4122], ["Ga", 0.6667, 0.1667, 0.4122], ["Ga", 0.8333, 0.5, 0.4122], ["Ga", 0.0, 0.8333, 0.4122], ["Ga", 1.0, 0.3333, 0.4122], ["N", 0.0, 0.5, 0.3992], ["N", 0.1667, 0.8333, 0.3992], ["N", 0.0, 0.0, 0.3992], ["N", 0.1667, 0.3333, 0.3992], ["N", 0.3333, 0.6667, 0.3992], ["N", 0.3333, 0.1667, 0.3992], ["N", 0.5, 0.5, 0.3992], ["N", 0.6667, 0.8333, 0.3992], ["N", 0.5, 0.0, 0.3992], ["N", 0.6667, 0.3333, 0.3992], ["N", 0.8333, 0.6667, 0.3992], ["N", 0.8333, 0.1667, 0.3992], ["Ga", 0.0, 0.5, 0.3594], ["Ga", 0.1667, 0.8333, 0.3594], ["Ga", 0.0, 0.0, 0.3594], ["Ga", 0.1667, 0.3333, 0.3594], ["Ga", 0.3333, 0.6667, 0.3594], ["Ga", 0.3333, 0.1667, 0.3594], ["Ga", 0.5, 0.5, 0.3594], ["Ga", 0.6667, 0.8333, 0.3594], ["Ga", 0.5, 0.0, 0.3594], ["Ga", 0.6667, 0.3333, 0.3594], ["Ga", 0.8333, 0.6667, 0.3594], ["Ga", 0.8333, 0.1667, 0.3594], ["N", 0.1667, 0.6667, 0.3464], ["N", 0.3333, 1.0, 0.3464], ["N", 0.1667, 0.1667, 0.3464], ["N", 0.3333, 0.5, 0.3464], ["N", 0.5, 0.8333, 0.3464], ["N", 0.5, 0.3333, 0.3464], ["N", 0.6667, 0.6667, 0.3464], ["N", 0.8333, 1.0, 0.3464], ["N", 0.6667, 0.1667, 0.3464], ["N", 0.8333, 0.5, 0.3464], ["N", 0.0, 0.8333, 0.3464], ["N", 1.0, 0.3333, 0.3464], ["H", 0.3333, 1.0, 0.3256], ["H", 0.1667, 0.1667, 0.3256], ["H", 0.3333, 0.5, 0.3256], ["H", 0.5, 0.8333, 0.3256], ["H", 0.6667, 0.6667, 0.3256], ["H", 0.6667, 0.1667, 0.3256], ["H", 0.8333, 0.5, 0.3256], ["H", 0.0, 0.8333, 0.3256], ["H", 1.0, 0.3333, 0.3256], ["Ga", 0.0049, 0.502, 0.9975], ["Ga", 0.1747, 0.8322, 0.0001], ["Ga", 0.0042, 0.002, 0.0016], ["Ga", 0.1689, 0.3323, 0.9992], ["Ga", 0.3333, 0.6645, 0.9985], ["Ga", 0.3332, 0.1636, 0.9991], ["Ga", 0.5015, 0.4998, 0.9978], ["Ga", 0.6651, 0.8309, 0.0003], ["Ga", 0.5009, 0.9997, 0.0004], ["Ga", 0.6675, 0.3308, 0.9984], ["Ga", 0.8339, 0.6648, 0.008], ["Ga", 0.8346, 0.1674, 0.0003], ["N", 0.1682, 0.6645, 0.013], ["N", 0.3349, 0.9999, 0.0135], ["N", 0.17, 0.1676, 0.0137], ["N", 0.3364, 0.5001, 0.0122], ["N", 0.4989, 0.8314, 0.0131], ["N", 0.5013, 0.3331, 0.0118], ["N", 0.6666, 0.6645, 0.0136], ["N", 0.8339, 0.998, 0.0131], ["N", 0.6672, 0.1666, 0.0134], ["N", 0.8354, 0.4976, 0.0125], ["N", 0.0039, 0.8315, 0.0131], ["N", 0.0026, 0.3355, 0.0124], ["Ga", 0.167, 0.6658, 0.0524], ["Ga", 0.334, 0.0007, 0.0529], ["Ga", 0.1682, 0.168, 0.0529], ["Ga", 0.3337, 0.5002, 0.052], ["Ga", 0.499, 0.8329, 0.0526], ["Ga", 0.5001, 0.3334, 0.0518], ["Ga", 0.6641, 0.6661, 0.0537], ["Ga", 0.8331, 0.0, 0.0528], ["Ga", 0.6666, 0.1665, 0.0527], ["Ga", 0.8338, 0.4968, 0.0532], ["Ga", 0.0027, 0.8351, 0.0538], ["Ga", 0.0009, 0.3339, 0.0522], ["N", 0.0, 0.5, 0.0659], ["N", 0.1667, 0.8333, 0.0659], ["N", 0.0, 0.0, 0.0659], ["N", 0.1667, 0.3333, 0.0659], ["N", 0.3333, 0.6667, 0.0659], ["N", 0.3333, 0.1667, 0.0659], ["N", 0.5, 0.5, 0.0659], ["N", 0.6667, 0.8333, 0.0659], ["N", 0.5, 0.0, 0.0659], ["N", 0.6667, 0.3333, 0.0659], ["N", 0.8333, 0.6667, 0.0659], ["N", 0.8333, 0.1667, 0.0659], ["Ga", 0.0, 0.5, 0.1057], ["Ga", 0.1667, 0.8333, 0.1057], ["Ga", 0.0, 0.0, 0.1057], ["Ga", 0.1667, 0.3333, 0.1057], ["Ga", 0.3333, 0.6667, 0.1057], ["Ga", 0.3333, 0.1667, 0.1057], ["Ga", 0.5, 0.5, 0.1057], ["Ga", 0.6667, 0.8333, 0.1057], ["Ga", 0.5, 0.0, 0.1057], ["Ga", 0.6667, 0.3333, 0.1057], ["Ga", 0.8333, 0.6667, 0.1057], ["Ga", 0.8333, 0.1667, 0.1057], ["N", 0.1667, 0.6667, 0.1187], ["N", 0.3333, 1.0, 0.1187], ["N", 0.1667, 0.1667, 0.1187], ["N", 0.3333, 0.5, 0.1187], ["N", 0.5, 0.8333, 0.1187], ["N", 0.5, 0.3333, 0.1187], ["N", 0.6667, 0.6667, 0.1187], ["N", 0.8333, 1.0, 0.1187], ["N", 0.6667, 0.1667, 0.1187], ["N", 0.8333, 0.5, 0.1187], ["N", 0.0, 0.8333, 0.1187], ["N", 1.0, 0.3333, 0.1187], ["Ga", 0.1667, 0.6667, 0.1585], ["Ga", 0.3333, 1.0, 0.1585], ["Ga", 0.1667, 0.1667, 0.1585], ["Ga", 0.3333, 0.5, 0.1585], ["Ga", 0.5, 0.8333, 0.1585], ["Ga", 0.5, 0.3333, 0.1585], ["Ga", 0.6667, 0.6667, 0.1585], ["Ga", 0.8333, 1.0, 0.1585], ["Ga", 0.6667, 0.1667, 0.1585], ["Ga", 0.8333, 0.5, 0.1585], ["Ga", 0.0, 0.8333, 0.1585], ["Ga", 1.0, 0.3333, 0.1585], ["N", 0.0, 0.5, 0.1715], ["N", 0.1667, 0.8333, 0.1715], ["N", 0.0, 0.0, 0.1715], ["N", 0.1667, 0.3333, 0.1715], ["N", 0.3333, 0.6667, 0.1715], ["N", 0.3333, 0.1667, 0.1715], ["N", 0.5, 0.5, 0.1715], ["N", 0.6667, 0.8333, 0.1715], ["N", 0.5, 0.0, 0.1715], ["N", 0.6667, 0.3333, 0.1715], ["N", 0.8333, 0.6667, 0.1715], ["N", 0.8333, 0.1667, 0.1715], ["Ga", 0.0, 0.5, 0.2113], ["Ga", 0.1667, 0.8333, 0.2113], ["Ga", 0.0, 0.0, 0.2113], ["Ga", 0.1667, 0.3333, 0.2113], ["Ga", 0.3333, 0.6667, 0.2113], ["Ga", 0.3333, 0.1667, 0.2113], ["Ga", 0.5, 0.5, 0.2113], ["Ga", 0.6667, 0.8333, 0.2113], ["Ga", 0.5, 0.0, 0.2113], ["Ga", 0.6667, 0.3333, 0.2113], ["Ga", 0.8333, 0.6667, 0.2113], ["Ga", 0.8333, 0.1667, 0.2113], ["N", 0.1667, 0.6667, 0.2243], ["N", 0.3333, 1.0, 0.2243], ["N", 0.1667, 0.1667, 0.2243], ["N", 0.3333, 0.5, 0.2243], ["N", 0.5, 0.8333, 0.2243], ["N", 0.5, 0.3333, 0.2243], ["N", 0.6667, 0.6667, 0.2243], ["N", 0.8333, 1.0, 0.2243], ["N", 0.6667, 0.1667, 0.2243], ["N", 0.8333, 0.5, 0.2243], ["N", 0.0, 0.8333, 0.2243], ["N", 1.0, 0.3333, 0.2243], ["H", 0.3333, 1.0, 0.2451], ["H", 0.1667, 0.1667, 0.2451], ["H", 0.3333, 0.5, 0.2451], ["H", 0.5, 0.8333, 0.2451], ["H", 0.6667, 0.6667, 0.2451], ["H", 0.6667, 0.1667, 0.2451], ["H", 0.8333, 0.5, 0.2451], ["H", 0.0, 0.8333, 0.2451], ["H", 1.0, 0.3333, 0.2451], ["Sc", 0.3414, 0.9972, 0.9349], ["O", 0.0014, 0.1475, 0.9142], ["O", 0.65, 0.8127, 0.6107], ["Ca", 0.7833, 0.9829, 0.7684], ["Ca", 0.1326, 0.4842, 0.8593], ["Ca", 0.951, 0.8285, 0.8854], ["O", 0.5147, 0.4392, 0.7343], ["O", 0.0439, 0.7412, 0.7891], ["Ca", 0.0029, 0.6509, 0.6329], ["O", 0.6705, 0.3318, 0.6056], ["O", 0.3504, 0.8379, 0.9169], ["O", 0.9079, 0.8708, 0.7561], ["Ca", 0.8635, 0.3817, 0.6881], ["Ca", 0.6371, 0.261, 0.882], ["O", 0.3053, 0.3, 0.9132], ["O", 0.3825, 0.1526, 0.7645], ["O", 0.8447, 0.1749, 0.6093], ["Ca", 0.3701, 0.6312, 0.7545], ["Sc", 0.6449, 0.647, 0.9305], ["O", 0.1581, 0.9886, 0.917], ["O", 0.8889, 0.3392, 0.7307], ["Sc", 0.0307, 0.8412, 0.9423], ["O", 0.6728, 0.1043, 0.8612], ["O", 0.3138, 0.005, 0.6601], ["Ca", 0.3545, 0.8532, 0.6325], ["O", 0.5815, 0.7821, 0.7712], ["O", 0.0112, 0.5187, 0.9604], ["Ca", 0.3485, 0.9597, 0.7432], ["Ca", 0.6339, 0.606, 0.7722], ["Ca", 0.0954, 0.3448, 0.732], ["O", 0.1758, 0.3404, 0.6078], ["O", 0.172, 0.8349, 0.6085], ["O", 0.806, 0.9247, 0.8747], ["Sc", 0.8354, 0.1183, 0.8866], ["O", 0.1712, 0.3215, 0.962], ["O", 0.828, 0.1636, 0.9634], ["Ca", 0.8251, 0.1804, 0.8257], ["Ca", 0.6593, 0.4599, 0.6365], ["Ca", 0.6092, 0.2811, 0.7475], ["O", 0.2562, 0.3786, 0.8444], ["O", 0.5056, 0.1497, 0.9161], ["O", 0.0188, 0.9954, 0.9648], ["Ca", 0.864, 0.5981, 0.8161], ["Sc", 0.8897, 0.3786, 0.7722], ["Ca", 0.0032, 0.3325, 0.9364], ["O", 0.5634, 0.7822, 0.8403], ["O", 0.8078, 0.2897, 0.9104], ["O", 0.223, 0.7165, 0.6669], ["O", 0.0236, 0.0091, 0.6083], ["Sc", 0.0189, 0.3392, 0.6248], ["O", 0.6663, 0.9962, 0.9185], ["O", 0.502, 0.4905, 0.6088], ["O", 0.8424, 0.7866, 0.9281], ["Sc", 0.7661, 0.8317, 0.8364], ["Sc", 0.6734, 0.1762, 0.6223], ["O", 0.4752, 0.3423, 0.6705], ["O", 0.0267, 0.8751, 0.6568], ["Ca", 0.1641, 0.3598, 0.802], ["O", 0.6815, 0.631, 0.8165], ["O", 0.3839, 0.46, 0.7829], ["O", 0.9633, 0.4449, 0.8136], ["O", 0.6793, 0.3306, 0.9614], ["Sc", 0.4797, 0.163, 0.6783], ["Sc", 0.1671, 0.1619, 0.9389], ["O", 0.2939, 0.5281, 0.7123], ["Ca", 0.3278, 0.3256, 0.6344], ["Sc", 0.3331, 0.2947, 0.7577], ["Sc", 0.1769, 0.9941, 0.6283], ["Ca", 0.8494, 0.8568, 0.6311], ["O", 0.7555, 0.1802, 0.7811], ["O", 0.4988, 0.998, 0.9626], ["O", 0.6593, 0.4957, 0.9096], ["O", 0.9362, 0.6059, 0.6794], ["O", 0.1844, 0.8325, 0.9626], ["Ca", 0.1634, 0.2242, 0.8768], ["Sc", 0.1739, 0.6669, 0.9324], ["Sc", 0.236, 0.5526, 0.6756], ["O", 0.6483, 0.8094, 0.9635], ["O", 0.5193, 0.0088, 0.6071], ["O", 0.5184, 0.512, 0.9606], ["Ca", 0.3286, 0.4952, 0.9318], ["O", 0.8251, 0.6575, 0.6119], ["O", 0.2763, 0.6345, 0.8221], ["O", 0.0231, 0.6957, 0.9152], ["O", 0.0532, 0.3834, 0.6651], ["O", 0.4004, 0.5471, 0.6597], ["O", 0.9446, 0.8101, 0.8402], ["O", 0.5125, 0.1217, 0.7145], ["O", 0.3366, 0.671, 0.6079], ["Ca", 0.4806, 0.8412, 0.8052], ["O", 0.329, 0.6661, 0.9609], ["O", 0.3248, 0.1474, 0.9617], ["O", 0.9993, 0.4868, 0.6079], ["O", 0.9784, 0.2501, 0.861], ["O", 0.3195, 0.7889, 0.7718], ["Ca", 0.0261, 0.9344, 0.7986], ["Sc", 0.4076, 0.4217, 0.701], ["Sc", 0.1118, 0.8012, 0.6831], ["Ca", 0.5517, 0.8642, 0.8802], ["Ca", 0.954, 0.6979, 0.7474], ["Sc", 0.6695, 0.1581, 0.9401], ["O", 0.1598, 0.5129, 0.9086], ["Ca", 0.0864, 0.0332, 0.7314], ["Sc", 0.1555, 0.6437, 0.7939], ["O", 0.1195, 0.195, 0.7665], ["O", 0.1378, 0.8657, 0.7213], ["Sc", 0.5006, 0.8289, 0.9412], ["O", 0.2438, 0.2551, 0.7162], ["O", 0.5134, 0.6943, 0.9134], ["O", 0.3286, 0.1628, 0.6091], ["Ca", 0.4534, 0.5553, 0.8286], ["Ca", 0.8341, 0.9804, 0.9421], ["O", 0.7858, 0.4886, 0.7689], ["Ca", 0.4965, 0.3268, 0.9367], ["Ca", 0.839, 0.4942, 0.9298], ["O", 0.8566, 0.9933, 0.8107], ["O", 0.6718, 0.2429, 0.6598], ["Sc", 0.4798, 0.6439, 0.6236], ["O", 0.1186, 0.4838, 0.7677]]}, "structure_after_r2scan": {"lattice_angstrom": [[9.567, 5.524, 0.0], [-9.567, 5.524, 0.0], [0.0, 0.0, 49.16]], "sites_fractional": [["Ga", 0.9985, 0.4986, 0.5697], ["Ga", 0.1666, 0.8357, 0.5702], ["Ga", 0.0039, 0.0044, 0.5706], ["Ga", 0.1697, 0.3345, 0.5706], ["Ga", 0.3299, 0.6685, 0.5705], ["Ga", 0.334, 0.1688, 0.5712], ["Ga", 0.5019, 0.4995, 0.5708], ["Ga", 0.6632, 0.8331, 0.5722], ["Ga", 0.4995, 0.0006, 0.5701], ["Ga", 0.6678, 0.3378, 0.5694], ["Ga", 0.8319, 0.6674, 0.5728], ["Ga", 0.8342, 0.1665, 0.5708], ["N", 0.1647, 0.6676, 0.5576], ["N", 0.3336, 0.0018, 0.5576], ["N", 0.1686, 0.1696, 0.5571], ["N", 0.3355, 0.503, 0.5582], ["N", 0.4994, 0.8338, 0.5577], ["N", 0.4995, 0.3343, 0.5574], ["N", 0.6669, 0.6683, 0.5585], ["N", 0.8316, 0.9987, 0.5588], ["N", 0.6687, 0.1687, 0.5578], ["N", 0.8347, 0.5042, 0.5575], ["N", 0.9984, 0.8334, 0.5581], ["N", 0.0009, 0.3322, 0.5576], ["Ga", 0.1666, 0.6671, 0.5179], ["Ga", 0.3334, 0.0005, 0.518], ["Ga", 0.1671, 0.1671, 0.5179], ["Ga", 0.3338, 0.5004, 0.5182], ["Ga", 0.5004, 0.8334, 0.5181], ["Ga", 0.4994, 0.3333, 0.5178], ["Ga", 0.6672, 0.6671, 0.5186], ["Ga", 0.8328, 0.9995, 0.5185], ["Ga", 0.6671, 0.1669, 0.518], ["Ga", 0.8337, 0.5014, 0.518], ["Ga", 0.9992, 0.8328, 0.5184], ["Ga", 0.0002, 0.3329, 0.5179], ["N", 0.0, 0.5, 0.5049], ["N", 0.1667, 0.8333, 0.5049], ["N", 0.0, 0.0, 0.5049], ["N", 0.1667, 0.3333, 0.5049], ["N", 0.3333, 0.6667, 0.5049], ["N", 0.3333, 0.1667, 0.5049], ["N", 0.5, 0.5, 0.5049], ["N", 0.6667, 0.8333, 0.5049], ["N", 0.5, 0.0, 0.5049], ["N", 0.6667, 0.3333, 0.5049], ["N", 0.8333, 0.6667, 0.5049], ["N", 0.8333, 0.1667, 0.5049], ["Ga", 0.0, 0.5, 0.4651], ["Ga", 0.1667, 0.8333, 0.4651], ["Ga", 0.0, 0.0, 0.4651], ["Ga", 0.1667, 0.3333, 0.4651], ["Ga", 0.3333, 0.6667, 0.4651], ["Ga", 0.3333, 0.1667, 0.4651], ["Ga", 0.5, 0.5, 0.4651], ["Ga", 0.6667, 0.8333, 0.4651], ["Ga", 0.5, 0.0, 0.4651], ["Ga", 0.6667, 0.3333, 0.4651], ["Ga", 0.8333, 0.6667, 0.4651], ["Ga", 0.8333, 0.1667, 0.4651], ["N", 0.1667, 0.6667, 0.4521], ["N", 0.3333, 1.0, 0.4521], ["N", 0.1667, 0.1667, 0.4521], ["N", 0.3333, 0.5, 0.4521], ["N", 0.5, 0.8333, 0.4521], ["N", 0.5, 0.3333, 0.4521], ["N", 0.6667, 0.6667, 0.4521], ["N", 0.8333, 1.0, 0.4521], ["N", 0.6667, 0.1667, 0.4521], ["N", 0.8333, 0.5, 0.4521], ["N", 0.0, 0.8333, 0.4521], ["N", 1.0, 0.3333, 0.4521], ["Ga", 0.1667, 0.6667, 0.4122], ["Ga", 0.3333, 1.0, 0.4122], ["Ga", 0.1667, 0.1667, 0.4122], ["Ga", 0.3333, 0.5, 0.4122], ["Ga", 0.5, 0.8333, 0.4122], ["Ga", 0.5, 0.3333, 0.4122], ["Ga", 0.6667, 0.6667, 0.4122], ["Ga", 0.8333, 1.0, 0.4122], ["Ga", 0.6667, 0.1667, 0.4122], ["Ga", 0.8333, 0.5, 0.4122], ["Ga", 0.0, 0.8333, 0.4122], ["Ga", 1.0, 0.3333, 0.4122], ["N", 0.0, 0.5, 0.3992], ["N", 0.1667, 0.8333, 0.3992], ["N", 0.0, 0.0, 0.3992], ["N", 0.1667, 0.3333, 0.3992], ["N", 0.3333, 0.6667, 0.3992], ["N", 0.3333, 0.1667, 0.3992], ["N", 0.5, 0.5, 0.3992], ["N", 0.6667, 0.8333, 0.3992], ["N", 0.5, 0.0, 0.3992], ["N", 0.6667, 0.3333, 0.3992], ["N", 0.8333, 0.6667, 0.3992], ["N", 0.8333, 0.1667, 0.3992], ["Ga", 0.0, 0.5, 0.3594], ["Ga", 0.1667, 0.8333, 0.3594], ["Ga", 0.0, 0.0, 0.3594], ["Ga", 0.1667, 0.3333, 0.3594], ["Ga", 0.3333, 0.6667, 0.3594], ["Ga", 0.3333, 0.1667, 0.3594], ["Ga", 0.5, 0.5, 0.3594], ["Ga", 0.6667, 0.8333, 0.3594], ["Ga", 0.5, 0.0, 0.3594], ["Ga", 0.6667, 0.3333, 0.3594], ["Ga", 0.8333, 0.6667, 0.3594], ["Ga", 0.8333, 0.1667, 0.3594], ["N", 0.1667, 0.6667, 0.3464], ["N", 0.3333, 1.0, 0.3464], ["N", 0.1667, 0.1667, 0.3464], ["N", 0.3333, 0.5, 0.3464], ["N", 0.5, 0.8333, 0.3464], ["N", 0.5, 0.3333, 0.3464], ["N", 0.6667, 0.6667, 0.3464], ["N", 0.8333, 1.0, 0.3464], ["N", 0.6667, 0.1667, 0.3464], ["N", 0.8333, 0.5, 0.3464], ["N", 0.0, 0.8333, 0.3464], ["N", 1.0, 0.3333, 0.3464], ["H", 0.3333, 1.0, 0.3256], ["H", 0.1667, 0.1667, 0.3256], ["H", 0.3333, 0.5, 0.3256], ["H", 0.5, 0.8333, 0.3256], ["H", 0.6667, 0.6667, 0.3256], ["H", 0.6667, 0.1667, 0.3256], ["H", 0.8333, 0.5, 0.3256], ["H", 0.0, 0.8333, 0.3256], ["H", 1.0, 0.3333, 0.3256], ["Ga", 0.0036, 0.502, 0.998], ["Ga", 0.1707, 0.832, 0.9991], ["Ga", 0.0017, 0.0008, 0.0], ["Ga", 0.1662, 0.3306, 0.9993], ["Ga", 0.3317, 0.6658, 0.999], ["Ga", 0.3297, 0.1627, 0.9991], ["Ga", 0.5018, 0.502, 0.998], ["Ga", 0.6646, 0.8316, 0.9996], ["Ga", 0.4983, 0.9993, 0.0006], ["Ga", 0.6655, 0.3311, 0.9993], ["Ga", 0.8332, 0.6656, 0.0082], ["Ga", 0.8321, 0.1667, 0.0004], ["N", 0.1667, 0.6661, 0.013], ["N", 0.3319, 0.9989, 0.0132], ["N", 0.1665, 0.1656, 0.0134], ["N", 0.3346, 0.4998, 0.012], ["N", 0.4988, 0.832, 0.013], ["N", 0.4985, 0.3332, 0.0118], ["N", 0.666, 0.6661, 0.0136], ["N", 0.833, 0.9981, 0.0127], ["N", 0.665, 0.166, 0.0135], ["N", 0.8343, 0.498, 0.0128], ["N", 0.0028, 0.8328, 0.013], ["N", 0.0007, 0.3348, 0.0125], ["Ga", 0.1669, 0.6665, 0.0523], ["Ga", 0.3334, 0.0003, 0.0526], ["Ga", 0.1673, 0.1673, 0.0526], ["Ga", 0.3332, 0.5, 0.0519], ["Ga", 0.4992, 0.8331, 0.0525], ["Ga", 0.4993, 0.3332, 0.0518], ["Ga", 0.6639, 0.6665, 0.0536], ["Ga", 0.8332, 1.0, 0.0524], ["Ga", 0.6662, 0.1662, 0.0527], ["Ga", 0.8337, 0.4971, 0.0532], ["Ga", 0.003, 0.8357, 0.0534], ["Ga", 0.0006, 0.3337, 0.0522], ["N", 0.0, 0.5, 0.0659], ["N", 0.1667, 0.8333, 0.0659], ["N", 0.0, 0.0, 0.0659], ["N", 0.1667, 0.3333, 0.0659], ["N", 0.3333, 0.6667, 0.0659], ["N", 0.3333, 0.1667, 0.0659], ["N", 0.5, 0.5, 0.0659], ["N", 0.6667, 0.8333, 0.0659], ["N", 0.5, 0.0, 0.0659], ["N", 0.6667, 0.3333, 0.0659], ["N", 0.8333, 0.6667, 0.0659], ["N", 0.8333, 0.1667, 0.0659], ["Ga", 0.0, 0.5, 0.1057], ["Ga", 0.1667, 0.8333, 0.1057], ["Ga", 0.0, 0.0, 0.1057], ["Ga", 0.1667, 0.3333, 0.1057], ["Ga", 0.3333, 0.6667, 0.1057], ["Ga", 0.3333, 0.1667, 0.1057], ["Ga", 0.5, 0.5, 0.1057], ["Ga", 0.6667, 0.8333, 0.1057], ["Ga", 0.5, 0.0, 0.1057], ["Ga", 0.6667, 0.3333, 0.1057], ["Ga", 0.8333, 0.6667, 0.1057], ["Ga", 0.8333, 0.1667, 0.1057], ["N", 0.1667, 0.6667, 0.1187], ["N", 0.3333, 1.0, 0.1187], ["N", 0.1667, 0.1667, 0.1187], ["N", 0.3333, 0.5, 0.1187], ["N", 0.5, 0.8333, 0.1187], ["N", 0.5, 0.3333, 0.1187], ["N", 0.6667, 0.6667, 0.1187], ["N", 0.8333, 1.0, 0.1187], ["N", 0.6667, 0.1667, 0.1187], ["N", 0.8333, 0.5, 0.1187], ["N", 0.0, 0.8333, 0.1187], ["N", 1.0, 0.3333, 0.1187], ["Ga", 0.1667, 0.6667, 0.1585], ["Ga", 0.3333, 1.0, 0.1585], ["Ga", 0.1667, 0.1667, 0.1585], ["Ga", 0.3333, 0.5, 0.1585], ["Ga", 0.5, 0.8333, 0.1585], ["Ga", 0.5, 0.3333, 0.1585], ["Ga", 0.6667, 0.6667, 0.1585], ["Ga", 0.8333, 1.0, 0.1585], ["Ga", 0.6667, 0.1667, 0.1585], ["Ga", 0.8333, 0.5, 0.1585], ["Ga", 0.0, 0.8333, 0.1585], ["Ga", 1.0, 0.3333, 0.1585], ["N", 0.0, 0.5, 0.1715], ["N", 0.1667, 0.8333, 0.1715], ["N", 0.0, 0.0, 0.1715], ["N", 0.1667, 0.3333, 0.1715], ["N", 0.3333, 0.6667, 0.1715], ["N", 0.3333, 0.1667, 0.1715], ["N", 0.5, 0.5, 0.1715], ["N", 0.6667, 0.8333, 0.1715], ["N", 0.5, 0.0, 0.1715], ["N", 0.6667, 0.3333, 0.1715], ["N", 0.8333, 0.6667, 0.1715], ["N", 0.8333, 0.1667, 0.1715], ["Ga", 0.0, 0.5, 0.2113], ["Ga", 0.1667, 0.8333, 0.2113], ["Ga", 0.0, 0.0, 0.2113], ["Ga", 0.1667, 0.3333, 0.2113], ["Ga", 0.3333, 0.6667, 0.2113], ["Ga", 0.3333, 0.1667, 0.2113], ["Ga", 0.5, 0.5, 0.2113], ["Ga", 0.6667, 0.8333, 0.2113], ["Ga", 0.5, 0.0, 0.2113], ["Ga", 0.6667, 0.3333, 0.2113], ["Ga", 0.8333, 0.6667, 0.2113], ["Ga", 0.8333, 0.1667, 0.2113], ["N", 0.1667, 0.6667, 0.2243], ["N", 0.3333, 1.0, 0.2243], ["N", 0.1667, 0.1667, 0.2243], ["N", 0.3333, 0.5, 0.2243], ["N", 0.5, 0.8333, 0.2243], ["N", 0.5, 0.3333, 0.2243], ["N", 0.6667, 0.6667, 0.2243], ["N", 0.8333, 1.0, 0.2243], ["N", 0.6667, 0.1667, 0.2243], ["N", 0.8333, 0.5, 0.2243], ["N", 0.0, 0.8333, 0.2243], ["N", 1.0, 0.3333, 0.2243], ["H", 0.3333, 1.0, 0.2451], ["H", 0.1667, 0.1667, 0.2451], ["H", 0.3333, 0.5, 0.2451], ["H", 0.5, 0.8333, 0.2451], ["H", 0.6667, 0.6667, 0.2451], ["H", 0.6667, 0.1667, 0.2451], ["H", 0.8333, 0.5, 0.2451], ["H", 0.0, 0.8333, 0.2451], ["H", 1.0, 0.3333, 0.2451], ["Sc", 0.3331, 0.996, 0.9352], ["O", 0.9949, 0.1495, 0.911], ["O", 0.6468, 0.8162, 0.6105], ["Ca", 0.7492, 0.0042, 0.7675], ["Ca", 0.0987, 0.5244, 0.8543], ["Ca", 0.9578, 0.9261, 0.8824], ["O", 0.4921, 0.4532, 0.7348], ["O", 0.0213, 0.7771, 0.7883], ["Ca", 0.0041, 0.6527, 0.6305], ["O", 0.6685, 0.3399, 0.6066], ["O", 0.3445, 0.837, 0.9167], ["O", 0.877, 0.9008, 0.7541], ["Ca", 0.8469, 0.3898, 0.6875], ["Ca", 0.6193, 0.2867, 0.8844], ["O", 0.3032, 0.3095, 0.914], ["O", 0.3576, 0.1682, 0.7651], ["O", 0.8353, 0.1776, 0.6097], ["Ca", 0.345, 0.6529, 0.7544], ["Sc", 0.6448, 0.6526, 0.9278], ["O", 0.1568, 0.9916, 0.916], ["O", 0.8741, 0.3664, 0.7308], ["Sc", 0.0201, 0.8365, 0.938], ["O", 0.653, 0.1325, 0.8619], ["O", 0.3197, 0.0239, 0.6578], ["Ca", 0.3479, 0.8605, 0.6342], ["O", 0.5529, 0.8003, 0.7726], ["O", 0.0086, 0.5158, 0.961], ["Ca", 0.3113, 0.9757, 0.7418], ["Ca", 0.6028, 0.6193, 0.7726], ["Ca", 0.0763, 0.3666, 0.7331], ["O", 0.1699, 0.3417, 0.6084], ["O", 0.1717, 0.8432, 0.6083], ["O", 0.7789, 0.9555, 0.8717], ["Sc", 0.817, 0.1468, 0.8856], ["O", 0.1636, 0.3165, 0.9622], ["O", 0.8205, 0.1623, 0.9635], ["Ca", 0.7958, 0.2073, 0.8258], ["Ca", 0.67, 0.4754, 0.639], ["Ca", 0.5858, 0.2898, 0.7495], ["O", 0.2335, 0.4288, 0.8424], ["O", 0.4972, 0.1534, 0.9175], ["O", 0.0076, 0.9887, 0.9631], ["Ca", 0.8488, 0.6417, 0.8181], ["Sc", 0.8689, 0.4105, 0.7723], ["Ca", 0.9951, 0.3307, 0.9379], ["O", 0.5408, 0.8201, 0.8384], ["O", 0.7983, 0.2949, 0.9117], ["O", 0.1873, 0.717, 0.6663], ["O", 0.0183, 0.0109, 0.6076], ["Sc", 0.011, 0.3379, 0.6253], ["O", 0.6567, 0.0025, 0.9185], ["O", 0.5019, 0.5, 0.6094], ["O", 0.8394, 0.8016, 0.9212], ["Sc", 0.7417, 0.8639, 0.8344], ["Sc", 0.6627, 0.1791, 0.6229], ["O", 0.4683, 0.3563, 0.6715], ["O", 0.0231, 0.895, 0.6572], ["Ca", 0.1366, 0.3745, 0.8013], ["O", 0.6587, 0.6591, 0.8166], ["O", 0.3563, 0.4788, 0.7821], ["O", 0.9458, 0.4851, 0.8135], ["O", 0.6738, 0.3324, 0.9623], ["Sc", 0.4717, 0.1764, 0.6788], ["Sc", 0.162, 0.1607, 0.9371], ["O", 0.275, 0.5434, 0.7122], ["Ca", 0.3302, 0.3338, 0.6342], ["Sc", 0.3097, 0.3105, 0.7574], ["Sc", 0.1755, 0.0033, 0.628], ["Ca", 0.8455, 0.8587, 0.6303], ["O", 0.7261, 0.2139, 0.7806], ["O", 0.491, 0.9967, 0.9629], ["O", 0.6505, 0.4896, 0.9101], ["O", 0.8859, 0.6, 0.6725], ["O", 0.1713, 0.8303, 0.9616], ["Ca", 0.1635, 0.3229, 0.8818], ["Sc", 0.1692, 0.6632, 0.9326], ["Sc", 0.2199, 0.5616, 0.6752], ["O", 0.6494, 0.8134, 0.9627], ["O", 0.5116, 0.0103, 0.6074], ["O", 0.5239, 0.5218, 0.9608], ["Ca", 0.3301, 0.5002, 0.9355], ["O", 0.827, 0.6645, 0.6107], ["O", 0.2526, 0.6865, 0.8221], ["O", 0.0177, 0.6837, 0.9159], ["O", 0.0378, 0.3913, 0.6654], ["O", 0.3879, 0.5589, 0.6602], ["O", 0.9284, 0.8575, 0.8384], ["O", 0.4905, 0.1324, 0.7158], ["O", 0.3328, 0.6789, 0.6082], ["Ca", 0.452, 0.8779, 0.8046], ["O", 0.3269, 0.6709, 0.9616], ["O", 0.3157, 0.1463, 0.9618], ["O", 0.9974, 0.4856, 0.6071], ["O", 0.9552, 0.2878, 0.86], ["O", 0.2945, 0.8123, 0.7694], ["Ca", 0.0047, 0.9762, 0.7968], ["Sc", 0.3912, 0.4348, 0.701], ["Sc", 0.0626, 0.7869, 0.683], ["Ca", 0.5328, 0.886, 0.8803], ["Ca", 0.9184, 0.7246, 0.7487], ["Sc", 0.6593, 0.1597, 0.9408], ["O", 0.1577, 0.5022, 0.9093], ["Ca", 0.0561, 0.0509, 0.7289], ["Sc", 0.131, 0.6758, 0.7926], ["O", 0.0965, 0.2107, 0.7663], ["O", 0.0953, 0.8706, 0.7198], ["Sc", 0.4976, 0.8313, 0.9409], ["O", 0.2236, 0.2704, 0.716], ["O", 0.508, 0.6969, 0.913], ["O", 0.3236, 0.1707, 0.6082], ["Ca", 0.4294, 0.5969, 0.8263], ["Ca", 0.8279, 0.9856, 0.9404], ["O", 0.7617, 0.5144, 0.7686], ["Ca", 0.4895, 0.3291, 0.939], ["Ca", 0.8325, 0.4935, 0.9312], ["O", 0.8319, 0.0288, 0.8088], ["O", 0.662, 0.246, 0.6605], ["Sc", 0.4753, 0.651, 0.624], ["O", 0.0974, 0.5066, 0.7683]]}, "definitions": "The barrier for holes is the channel's valence edge less the insulator's, and that for electrons is the insulator's conduction edge less the channel's. By our own rule, the glass's valence edge passes over one filled level for every 20 anions, which in oxides usually puts it 0.2 to 0.7 eV under the highest, and with nitrogen can put it further. Its conduction edge passes over up to as many empty levels that are spread over fewer than ten atoms.", "run_times": ["r²SCAN and HSE06 on the channel's crystal (4 atoms): 11 s on 16 vCPUs (Intel Xeon).", "melt, quench and vibrations of the glass with PET-MAD, 6 runs (110 atoms): 2,380 to 2,466 s each on 4 vCPUs (AMD EPYC).", "r²SCAN relaxation of the glass in the DFT code, 6 runs (110 atoms): 155 to 842 s each on 16 vCPUs (Intel Xeon).", "levels of the glass in the DFT code, once with HSE06 and twice with dielectric-dependent PBE0, 6 runs (110 atoms): 459 to 2,198 s each on 16 vCPUs (Intel Xeon).", "melt and quench of the insulator on the channel with PET-MAD, 10 runs (287 atoms): 1,112 to 1,714 s each on 16 vCPUs (AMD EPYC, Intel Xeon).", "r²SCAN relaxation of the stack in the DFT code, 10 runs (377 atoms): 511 to 2,278 s each on 16 vCPUs (Intel Xeon)."]}